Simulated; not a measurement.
{"formula": "SrSmCuTe3", "space_group": "Cmcm", "property": "refractive index and optical absorption", "method": {"name": "r²SCAN+rVV10 by independent particles, moved to HSE06's gap, without excitons, local fields, phonons or spin–orbit coupling", "program": "our DFT code", "known_error": "We have no test with 4f electrons held in the core, and in our tests on 54 other crystals with direct gaps over 1.2 eV, it missed the refractive index measured below the gap by 3% on average."}, "notes": ["If p, d or f levels of Te form a band edge, spin–orbit coupling mixes them, which can brighten a weak or forbidden transition, though not one that parity forbids, and can shrink the spread between polarisations. The 4f electrons of Sm are held in the core, so every transition from or to them is missing, and the real crystal can absorb light below these onsets.", "The onsets share the error of HSE06's gap. In our tests on 80 compounds of Cu or Ag, HSE06 missed the measured gap by 0.35 eV on average, and was usually too narrow.", "Coordinates of k are in the reciprocal axes of the conventional cell.", "The remaining notes are on the crystal's structure and ground state.", "Sm is calculated as trivalent, with its 4f electrons held in the core, so their moment and levels are left out. Its PAW file is pslibrary's, regenerated with an added f projector that was set by agreement with VASP.", "Sm's empty 4f level may really lie below the conduction band, and narrow the gap.", "r²SCAN+rVV10 puts Cu's and Ag's filled d levels too high, so such a compound's gap is typically 0.6 to 1.1 eV too narrow, and can close.", "With spin–orbit coupling a gap in r²SCAN+rVV10 is usually too narrow, so it needn't be nearer the real one than the gap without.", "The ground state's values with spin–orbit coupling are our DFT code's without it, plus the changes that VASP finds in r²SCAN, since our DFT code can't add it with our PAW files that hold 4f electrons in the core."], "caution": "Some of these results are doubtful; see the notes after them.", "structure": {"cell": {"a": 4.355, "b": 14.455, "c": 11.468}, "sites": [["Sr", "4c", 0, 0.2467, 0.25], ["Sm", "4a", 0, 0, 0], ["Cu", "4c", 0, 0.5292, 0.25], ["Te", "4c", 0, 0.9208, 0.25], ["Te", "8f", 0, 0.3572, 0.5699]], "relaxed_in": "r²SCAN+rVV10", "starting_structure": "a calculated one, made by putting other elements into a structure from the Materials Project or the Crystallography Open Database and relaxing it with the learned potential PET-OMat"}, "values": {"refractive_index_at_long_wavelengths": 2.88, "electronic_permittivity": 8.32, "refractive_index_at_589_nm": 3.34, "refractive_index_at_589_nm_by_polarisation": {"along a": 3.32, "along b": 3.32, "along c": 3.4}, "birefringence_at_long_wavelengths": 0.082, "birefringence_at_589_nm": 0.085, "abbe_number": null, "onset_of_direct_absorption_at_1_per_μm_eV": 1.62, "onset_above_band_gap_eV": 0.49, "onset_of_direct_absorption_at_10_per_μm_eV": 2.78, "direct_absorption_at_589_nm_per_μm": 3.6, "efficiency_of_an_ideal_solar_cell_0.5_μm_thick_by_direct_absorption_percent": 18.0}, "ground_state": {"method": "r²SCAN+rVV10", "program": "our DFT code", "energy_above_hull_meV_per_atom": 0, "magnetic_order_without_4f_moments": "none"}, "notes_on_the_results": {"notes": ["Every transition is moved up by 0.40 eV, which makes the least direct gap 1.44 eV, as in HSE06. The band gap in HSE06 is 1.12 eV, and without phonons nothing is absorbed between the two.", "The transition across r²SCAN+rVV10's least direct gap, at the zone-boundary point k = (0, 1, 0), is weak: its Kane energy 2|p|²/m is 0.01 eV, as a mean over polarisations (0.00 along a, 0.00 along b and 0.04 along c). The first transition at that point whose mean Kane energy is 1 eV or more lies 1.37 eV higher.", "Some polarisation reaches 1 per μm at 1.54 eV, and at 2.14 eV all of them do, a spread of 0.60 eV. By axis, it is first reached at 1.54 eV along a, 1.74 eV along b and 2.14 eV along c.", "Up to 8 eV, the mean ε₂, smoothed by 0.1 eV, has peaks of 13 at 3.3 eV and 9.6 at 5.4 eV.", "Light of 589 nm lies above the direct gap, so the index there is the real part of a complex one, which we haven't tested and which can change fast with the wavelength. The mean index rises by 0.3306 from 656 to 486 nm, for an Abbe number of 7.1, which doesn't count, since the crystal absorbs at or near those wavelengths.", "Sunlight (AM1.5G) offers 43.6 mA/cm² above the band gap of 1.12 eV, of which a film 500 nm thick on a mirror, with no reflection at its front, absorbs 23.9 by direct transitions. With only the radiative loss of a perfect absorber with that gap, a film's efficiency would be 18.0%. With so indirect a gap a real film also absorbs with a phonon's help, as silicon does, and could be far more efficient.", "Spin–orbit coupling, which is left out, narrows the least direct gap by an estimated 0.17 eV, and may move the onsets by as much. The absorption at 589 nm could then be much stronger.", "The remaining notes are on the crystal's structure and ground state.", "The ground state's band edges weren't searched for again with spin–orbit coupling, so its gap with that may be too wide."]}, "run_times": {"this_property": ["Our DFT code, HSE06 single point, 2 runs (12 atoms, 48 k-points): 74 s to 2.3 min each on 16 vCPUs.", "Our DFT code, r²SCAN+rVV10 single point with independent-particle optics (12 atoms, 96 k-points, 172 bands, k·p interpolation between the k-points): 2.8 min on 4 vCPUs (Intel Xeon).", "Our DFT code, r²SCAN+rVV10 single point with independent-particle optics (12 atoms, 96 k-points, 1 k-point for the optics, 40 empty bands): 81 s on 4 vCPUs (Intel Xeon).", "Together these used 73 vCPU-minutes."]}}